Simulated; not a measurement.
{"formula": "CaTaIr", "space_group": "P4/nmm", "property": "Mössbauer parameters", "of": {"nucleus": "193Ir"}, "method": {"name": "r²SCAN", "program": "dft", "known_error": "These runs use's own PAW data, which differ from the ground state's."}, "notes": ["Spin–orbit coupling is left out, which can move the gradients at and beside Ta and Ir. In our tests it moved some heavy elements' by next to nothing, and Bi's in Bi₂Se₃ by over half."], "structure": {"origin_choice": 2, "cell": {"a": 4.476, "c": 7.026}, "sites": [["Ca", "2c", 0.25, 0.25, 0.3629], ["Ta", "2a", 0.75, 0.25, 0], ["Ir", "2c", 0.25, 0.25, 0.8233]], "relaxed_in": "r²SCAN", "starting_structure": "a calculated one from the Alexandria database"}, "values": {"sites": {"Ir": {"isomer_shift_mm_per_s": 2.78, "quadrupole_splitting_mm_per_s": -2.28, "Vzz_1e21_V_per_m2": -14.8, "asymmetry": 0, "Vzz_axis": "along c"}}}, "ground_state": {"method": "r²SCAN", "program": "dft", "energy_above_hull_meV_per_atom": 13, "magnetic_order": "none"}, "notes_on_the_results": {"notes": ["The parameters are for atoms at rest. Velocities are for the γ ray of 73 keV. The splitting has the sign of eQVzz, for the ground level's tabulated quadrupole moment Q of +751 mb (Stone, IAEA, INDC(NDS)-0833, 2021).", "By Löwdin's projections in the DFT code, Ir's d orbitals hold 7.97 electrons, and dxy + dx²−y² − (dxz + dyz)/2 − dz² is −0.15, with z along the axis of Vzz. These counts move charge from anions to cations, so they compare only between sites with like neighbours, and to about 0.03 electron. A positive imbalance makes Vzz more positive, but uneven p orbitals, which aren't counted, often outweigh it.", "The isomer shift is against Ir metal, from the density at the nucleus by a straight line that is fitted to the measured shifts of 7 sites. So few sites make the known error itself unsure, and five of them are complex ions, which we calculated in salts of our own choice."]}, "run_times": {"this_property": ["r²SCAN single point with electric field gradients (6 atoms, 2,592 k-points): 73 s on 4 vCPUs (Intel Xeon).", "r²SCAN single point with electric field gradients on a coarser k-mesh as a check (6 atoms, 1,372 k-points): 73 s on 4 vCPUs (Intel Xeon).", "r²SCAN single point (6 atoms, 640 k-points): 14 s on 4 vCPUs (AMD EPYC).", "Together these used 11 vCPU-minutes."]}}